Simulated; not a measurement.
{"formula": "CdGaAsS", "space_group": "R3m", "property": "vacancy", "of": {"defect": "Ga vacancy", "charge": 0}, "method": {"name": "r²SCAN supercell, relaxed in a fixed cell", "program": "dft", "known_error": "In 25 pure metals the vacancy's energy was 0.3 eV from the measured one on average and up to 1.1 eV off, and five vacancies other than O's in compounds with a gap were 0.2 to 1.1 eV too low; no alloy or metallic compound was checked, and of magnetic compounds only two oxides, whose O vacancies were 0.3 and 0.9 eV too high."}, "notes": ["It is in a supercell of 64 atoms that repeats every 11.5 Å.", "In the compound the chemical potential of Ga is at most its element's, and wherever it is lower, the vacancy costs less by as much.", "Only the neutral defect was calculated, though in a crystal with a gap a charged one may cost less."], "values": {"formation_energy_with_its_atom_put_in_its_element_eV": 4.12, "the_same_with_no_atom_moved_eV": 4.35, "element_as": "α-Ga (space group Cmce)", "change_of_net_moment_muB": 1.0}, "structure": {"cell": {"a": 4.05, "c": 20.212}, "sites": [["Cd", "3a", 0, 0, 0], ["Ga", "3a", 0, 0, 0.4996], ["As", "3a", 0, 0, 0.8709], ["S", "3a", 0, 0, 0.3844]], "relaxed_in": "r²SCAN", "starting_structure": "a calculated one, made by putting other elements into a structure from the Materials Project or the Crystallography Open Database and relaxing it with the learned potential PET-OMat"}, "ground_state": {"method": "r²SCAN", "program": "dft", "energy_above_hull_meV_per_atom": 12, "magnetic_order": "none"}, "notes_on_the_results": {"notes": ["Relaxing moves the nearest atoms: 1 S by 0.31 Å inwards; 3 As by 0.12 Å outwards.", "Some of its spins oppose each other, with up to 0.3 μB on one atom. The crystal's gap in r²SCAN is 1.00 eV, and the vacancy leaves 2.0 empty states in it, about 0.6 eV above the valence band (from 0.3 to 0.7 eV in this cell). Further empty levels lie down to about 0.2 eV under the conduction band.", "A learned potential (PET-OMat) gave DFT its first guess, and found no other low minimum by pushing the atoms around this vacancy. Four further starting structures for DFT had a new bond between two of the vacancy's anions, or one anion moved into the empty site. One of the first kind gave the lowest form, though those anions moved apart again. Also relaxed: the same site from its first guess, 0.16 eV higher (its largest move is S's 0.26 Å); the same site from a starting structure with an anion in the empty site, 0.29 eV higher (its largest move is As's 2.37 Å, its shortest new contact is As–S at 2.32 Å and its highest filled level lies about 0.8 eV above the valence band); the same site from a starting structure with bonded anions, 0.35 eV higher (its largest move is S's 1.16 Å and its shortest new contact is As–S at 2.34 Å); the same site from a starting structure with an anion in the empty site, 0.48 eV higher.", "The remaining notes are on the crystal's structure and ground state.", "At its size, the gap in r²SCAN is typically 20 to 40% too narrow, by our tests, and can be under half the real one."]}, "run_times": {"this_property": ["The learned potential PET-OMat, relaxations of a supercell with a vacancy (63 atoms, 1 defect position): 42 s on 16 vCPUs (AMD EPYC).", "r²SCAN relaxation in a fixed cell, 9 runs (2×2×2 k-mesh): from 32 s (63 atoms, 7 steps) to 3.1 min (63 atoms, 18 steps) on 16 vCPUs (AMD EPYC), summing to 12 min.", "r²SCAN single point, 13 runs (63 atoms, spin-polarised): from 33 s (2×2×2 k-mesh) to 3.2 min (32 k-points) on 16 vCPUs (AMD EPYC), summing to 18 min.", "r²SCAN single point (4 atoms, 128 k-points): 4 s on 4 vCPUs (AMD EPYC).", "Together these used 8.3 vCPU-hours.", "Its runs, timed or not, include those on the perfect crystal, but not any shared ones behind its element's energy."]}}